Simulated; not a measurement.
{"formula": "RbAu2SbSe4", "space_group": "I222", "property": "orbital make-up of the electronic states", "method": {"name": "r²SCAN+rVV10, with Löwdin's projections of the states", "program": "our DFT code", "known_error": "In our tests on 61 crystals, our DFT code and VASP agreed within 0.05 eV on a centre and 1 point on a share nine times in ten, but another choice of orbitals often changes a share by 10 to 60% of itself, and typically moves a centre by 0.1 eV, or by 0.3 for an early metal's d and 0.7 for a metal's p."}, "notes": ["Our DFT code projects the states on free atoms' orbitals, made orthogonal by Löwdin's method, and our own script averages over energy, so counts and shares are approximate.", "A shell's centre is the mean energy of the middle 80% of its filled states, over all its element's atoms, and its marks are the means around their 10% and 90% points. Its count includes its share of the bonds, so a formally empty shell has one too.", "Energies are from the valence-band top, and states are counted down to −12 eV, or −17 for Rb 4p, Sb 5s, Sb 5p and Se 4p. A shell may have gaps between its marks, so its centre is a mean and needn't be a level. Weight in a distant band can pull a mark far out, and the centre too.", "The shares of the highest filled and the lowest empty state are means over any states that are degenerate with them. Those within 0.3 eV can differ, since a flatter band nearby can outweigh that state.", "The rest of the states lies in shells that aren't named, such as most elements' outer s, or in no orbital, as between the atoms. Most metals' empty p shells aren't projected on, so their neighbours' counts and shares take in part of that weight.", "These states are calculated without spin–orbit coupling, which would split Au 5d, Rb 4p, Sb 5p and Se 4p.", "The remaining notes are on the crystal's structure and ground state.", "Without spin–orbit coupling, a narrow gap in r²SCAN+rVV10 of a compound of Sb, Te, Hg or Tl can be too wide as well as too narrow."], "values": {"filled_shells": {"Rb 4p": {"electrons_per_atom": 6.0, "centre_eV": -10.7, "lower_mark_eV": -10.7, "upper_mark_eV": -10.7}, "Au 5d": {"electrons_per_atom": 9.6, "centre_eV": -3.16, "lower_mark_eV": -4.8, "upper_mark_eV": -1.5}, "Sb 5s": {"electrons_per_atom": 1.5, "centre_eV": -10.66, "lower_mark_eV": -14.5, "upper_mark_eV": -7.5}, "Sb 5p": {"electrons_per_atom": 2.6, "centre_eV": null, "lower_mark_eV": null, "upper_mark_eV": -2.4}, "Se 4p": {"electrons_per_atom": 4.6, "centre_eV": -2.77, "lower_mark_eV": -5.7, "upper_mark_eV": -1.0}}, "shares_within_0.3_eV_of_the_valence_band_top_percent": {"Se 4p": 40, "Au 5d": 29, "Sb 5p": 1, "the rest": 30}, "shares_within_0.3_eV_of_the_conduction_band_bottom_percent": {"Se 4p": 65, "Sb 5s": 22, "Au 5d": 4, "Sb 5p": 1, "the rest": 8}, "shares_of_the_highest_filled_state_percent": {"Se 4p": 37, "Au 5d": 28, "Sb 5p": 1, "the rest": 35}, "shares_of_the_lowest_empty_state_percent": {"Se 4p": 65, "Sb 5s": 22, "Au 5d": 6, "the rest": 7}}, "structure": {"cell": {"a": 6.656, "b": 8.327, "c": 8.848}, "sites": [["Rb", "2a", 0, 0, 0], ["Au", "4j", 0, 0.5, 0.1707], ["Sb", "2c", 0, 0, 0.5], ["Se", "8k", 0.211, 0.1787, 0.333]], "relaxed_in": "r²SCAN+rVV10", "starting_structure": "a calculated one from the Alexandria database"}, "ground_state": {"method": "r²SCAN+rVV10", "program": "our DFT code", "energy_above_hull_meV_per_atom": 63, "magnetic_order": "none"}, "notes_on_the_results": {"notes": ["Part of Sb 5p lies far down, among the s bands, which pull its lower mark down to −13.3 eV, and can pull its centre too, which comes out at −5.63 eV, so neither is given as a value.", "The highest energy at which Rb 4p holds most of the states is −10.59 eV, and the next band begins 1.35 eV above that."]}, "run_times": {"this_property": ["Our DFT code, r²SCAN+rVV10 single point with density of states (8 atoms, 6×6×6 k-mesh, 11×11×11 k-mesh for the density of states): 25 s on 16 vCPUs (AMD EPYC)."]}}